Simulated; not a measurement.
{"material": "Re on AlGaSb₂(001)", "family": "semiconductors under one contact", "design": {"semiconductor": "AlGaSb2", "face": "(001)", "contact": "Re"}, "name": "Re on AlGaSb₂(001)", "semiconductor": "AlGaSb2", "semiconductor_face": "(001)", "contact": "Re", "contact_structure": "hcp", "contact_space_group": "P6_3/mmc", "spin": "none, so any magnetic order is left out", "terminating_element": null, "segregated_element": null, "method": "Periodic cells of alternating semiconductor and contact, each with two interfaces and its own orientation of the contact, which takes the strain. The learned potential PET-MAD chose each cell's endings and arrangement. Our DFT code then relaxed all but the semiconductor's middle in r²SCAN (PAW, 480 eV). A barrier joins r²SCAN's Fermi level to the bulk's HSE06 band edges through the electrostatic potential in that middle, with spin–orbit coupling in the valence edge. It and the interface energy are means of the cell's two interfaces. The interface energy is against the bulk semiconductor and the strained contact, whose strain energy is the learned potential's, at the chemical potentials given, which are in the middle of any range that is left free, and against the pure element for any added atoms. That with no reservoir has each cell at the potentials that favour it least, of those that the two crystals allow with the difference between the two mixed elements held as given. A relaxation has settled once its forces are under 0.12 eV/Å and the next step promises under 0.03 eV, or once they are under 0.35 eV/Å and two steps have gained under 0.03 eV.", "check_against_measurements": {"summary": "The calculated electron barriers were compared with 84 published values, for cleanly laid metals and a few silicides on 16 semiconductors, and their difference between two semiconductors under one contact was 0.42 eV off (root mean square), or 0.38 eV without two partly finished cases. Diamond, SiC, GaN and ZnO were then set aside, as their barriers had been 0.6 to 1.2 eV off in separate checks of changing the contact, and on the other eleven it was 0.30 eV off, against 0.58 eV for predicting none, with barriers that were 0.16 eV too low on average, and nearly 0.4 eV on ZnS, ZnTe and CdTe. The difference between two contacts on one III–V crystal was worse than predicting none, and so was that between two nitrides or other such compounds on Si or Ge. On Ge, counting a later comparison, six of the seven contacts that were calculated under 0.35 eV measure 0.49 to 0.60. The ordered alloys, InAs, GaSb, AlSb, AlP, BP, BAs, BeTe, CdSe, the polar faces of CdS, compound contacts on any of these but Si and Ge, hole barriers, interface energies and the effect of changing the face are unchecked.", "properties": {"electron barrier": {"bar": "missed, with an error in a change of 0.42 eV, against a bar of 0.40 and 1.50 for predicting no change, once two partly finished cases are counted", "least_change_taken_as_resolved": "0.45 eV"}}, "failed": {"a barrier's change between two contacts on one III–V crystal": "an error in a change of 0.22 eV, against a bar of 0.40 and 0.17 for predicting no change", "a barrier's change between two nitrides or other such compounds on Si or Ge": "an error in a change of 0.36 eV, against a bar of 0.40 and 0.26 for predicting no change"}}, "notes": ["every interface is clean and at 0 K; the search lets the outer 3 to 4 Å of each crystal mix, which for a reactive metal can take up most or all of the contact, as that may be only 11 Å thick", "the search is short and can miss the lowest arrangement, and the barriers have no image lowering or band bending", "the k-mesh is shifted to leave out the zone's centre, so states at a band's very edge aren't sampled; a negative barrier means that the Fermi level lies in the band, and its size is rough", "VASP supplied the band edges' small steps from the k-mesh to the true extrema, and the spin–orbit shift", "the two mixed elements' chemical potentials differ as the energies of formation of AlSb and GaSb do, or as nearly as the contact allows", "AlGaSb₂ is an ordered crystal, which stands for the alloy with equal parts", "a parent compound's calculated gap is 0.2 to 0.4 eV too narrow, so this crystal's is probably narrower than the real alloy's"], "caution": "Some of these results are doubtful; see the notes after them.", "electron_barrier_eV": 0.5, "hole_barrier_eV": 0.35, "hse06_band_gap_eV": 0.85, "interface_energy_J_per_m2": 1.35, "interface_energy_with_no_reservoir_J_per_m2": 1.41, "values_are": "means over the cells", "cells_without_a_result": 0, "barrier_standard_error_eV": 0.1, "barrier_standard_error_is": "from the difference between a cell's two interfaces", "chemical_potentials_against_the_elements_eV": {"Al": -0.3, "Ga": -0.23, "Sb": -0.23, "Re": 0.0}, "cells": [{"contact_face": "(0001)", "contact_strains_percent": [4.0, -2.2], "area_angstrom2": 114.0, "formula": "Al30Ga26Re102Sb53", "electron_barrier_eV": 0.54, "hole_barrier_eV": 0.31, "interface_energy_J_per_m2": 1.26, "rough_electron_barriers_at_the_semiconductors_upper_and_lower_faces_from_the_field_in_its_middle_eV": [0.6, 0.49], "k_mesh": [4, 2, 1], "largest_force_eV_per_angstrom": 0.068, "relaxation_settled": true, "thickest_mixed_layer_angstrom": 0.0, "contact_atoms": 102, "contact_atoms_over_3.6_angstrom_from_the_semiconductors": 68, "structure_from_the_learned_potential": {"lattice_angstrom": [[4.358, 8.716, 0.0], [-8.716, 8.716, 0.0], [4.423, -1.703, 39.978]], "species": ["Re", "Re", "Re", "Re", "Re", "Re", "Re", "Re", "Re", "Re", "Re", "Re", "Re", "Re", "Re", "Re", "Re", "Re", "Re", "Re", "Re", "Re", "Re", "Re", "Re", "Re", "Re", "Re", "Re", "Re", "Re", "Re", "Re", "Re", "Al", "Al", "Al", "Al", "Ga", "Al", "Ga", "Al", "Sb", "Sb", "Sb", "Sb", "Sb", "Sb", "Sb", "Sb", "Sb", "Sb", "Sb", "Ga", "Ga", "Ga", "Ga", "Ga", "Ga", "Sb", "Sb", "Sb", "Sb", "Sb", "Sb", "Al", "Al", "Al", "Al", "Al", "Al", "Sb", "Sb", "Sb", "Sb", "Sb", "Sb", "Ga", "Ga", "Ga", "Ga", "Ga", "Ga", "Sb", "Sb", "Sb", "Sb", "Sb", "Sb", "Al", "Al", "Al", "Al", "Al", "Al", "Sb", "Sb", "Sb", "Sb", "Sb", "Sb", "Ga", "Ga", "Ga", "Ga", "Ga", "Ga", "Sb", "Sb", "Sb", "Sb", "Sb", "Sb", "Al", "Al", "Al", "Al", "Al", "Al", "Sb", "Sb", "Sb", "Sb", "Sb", "Sb", "Ga", "Ga", "Ga", "Ga", "Ga", "Ga", "Sb", "Sb", "Sb", "Sb", "Sb", "Sb", "Al", "Al", "Al", "Al", "Al", "Al", "Re", "Re", "Re", "Re", "Re", "Re", "Re", "Re", "Re", "Re", "Re", "Re", "Re", "Re", "Re", "Re", "Re", "Re", "Re", "Re", "Re", "Re", "Re", "Re", "Re", "Re", "Re", "Re", "Re", "Re", "Re", "Re", "Re", "Re", "Re", "Re", "Re", "Re", "Re", "Re", "Re", "Re", "Re", "Re", "Re", "Re", "Re", "Re", "Re", "Re", "Re", "Re", "Re", "Re", "Re", "Re", "Re", "Re", "Re", "Re", "Re", "Re", "Re", "Re", "Re", "Re", "Re", "Re"], "cartesian_positions_angstrom": [[-0.37, 3.583, -16.005], [-6.247, 11.783, -16.001], [-4.481, 13.855, -15.962], [0.444, 8.194, -15.959], [-0.616, 10.768, -15.956], [2.184, 10.234, -15.962], [-3.414, 11.258, -15.962], [-2.409, 8.686, -15.958], [1.476, 5.629, -15.957], [-1.379, 6.141, -15.938], [-7.032, 7.178, -15.936], [-8.014, 9.712, -15.94], [-5.228, 9.213, -15.929], [-4.189, 6.638, -15.925], [-1.616, 13.312, -15.92], [-3.176, 4.108, -15.917], [3.227, 7.688, -15.862], [-0.622, 1.964, -13.899], [1.19, 4.027, -13.88], [-0.865, 9.182, -13.871], [-2.944, 14.295, -13.868], [-4.742, 12.261, -13.872], [0.232, 6.615, -13.86], [0.913, 11.248, -13.836], [-5.507, 7.657, -13.833], [-6.482, 10.217, -13.822], [-3.661, 9.656, -13.811], [-1.919, 11.722, -13.797], [-1.572, 4.536, -13.749], [-2.642, 7.099, -13.74], [-3.884, 16.889, -13.7], [1.926, 8.686, -13.667], [-4.472, 5.084, -13.674], [2.978, 6.062, -13.659], [-3.826, 11.15, -11.718], [-1.129, 6.129, -11.718], [-0.136, 3.275, -11.73], [0.461, 9.842, -11.687], [3.496, 9.331, -11.667], [-4.005, 15.278, -11.647], [-4.432, 6.801, -11.616], [1.668, 7.081, -11.548], [-2.24, 8.774, -11.529], [-6.124, 12.887, -11.529], [-1.926, 13.277, -11.501], [-6.495, 8.834, -11.474], [-3.074, 3.911, -11.472], [0.024, 6.533, -9.304], [-0.804, 2.183, -9.272], [-0.539, 10.839, -9.174], [-4.896, 15.333, -9.165], [-3.65, 6.532, -9.103], [-3.594, 10.921, -9.052], [-4.374, 4.381, -7.724], [-4.332, 8.679, -7.726], [-4.344, 13.144, -7.728], [0.003, 0.073, -7.759], [-0.005, 4.31, -7.754], [-0.025, 8.714, -7.665], [-2.179, 13.075, -6.152], [-6.537, 8.716, -6.152], [2.179, 4.358, -6.152], [2.179, 8.716, -6.152], [-2.179, 4.358, -6.152], [-2.179, 8.716, -6.152], [-2.179, 10.896, -4.608], [-6.537, 6.537, -4.608], [-6.537, 10.896, -4.608], [2.179, 6.537, -4.608], [-2.179, 2.179, -4.608], [-2.179, 6.537, -4.608], [0.0, 10.896, -3.064], [-4.358, 6.537, -3.064], [-4.358, 10.896, -3.064], [-4.358, 15.254, -3.064], [0.0, 2.179, -3.064], [0.0, 6.537, -3.064], [-4.358, 4.358, -1.532], [-4.358, 8.716, -1.532], [-4.358, 13.075, -1.532], [0.0, 0.0, -1.532], [0.0, 4.358, -1.532], [0.0, 8.716, -1.532], [-2.179, 13.075, 0.0], [-6.537, 8.716, 0.0], [2.179, 4.358, 0.0], [2.179, 8.716, 0.0], [-2.179, 4.358, 0.0], [-2.179, 8.716, 0.0], [-2.179, 10.896, 1.544], [-6.537, 6.537, 1.544], [-6.537, 10.896, 1.544], [2.179, 6.537, 1.544], [-2.179, 2.179, 1.544], [-2.179, 6.537, 1.544], [0.0, 10.896, 3.088], [-4.358, 6.537, 3.088], [-4.358, 10.896, 3.088], [-4.358, 15.254, 3.088], [0.0, 2.179, 3.088], [0.0, 6.537, 3.088], [-4.358, 4.358, 4.62], [-4.358, 8.716, 4.62], [-4.358, 13.075, 4.62], [0.0, 0.0, 4.62], [0.0, 4.358, 4.62], [0.0, 8.716, 4.62], [-2.179, 13.075, 6.152], [-6.537, 8.716, 6.152], [2.179, 4.358, 6.152], [2.179, 8.716, 6.152], [-2.179, 4.358, 6.152], [-2.179, 8.716, 6.152], [-2.222, 10.883, 7.727], [-6.527, 6.544, 7.754], [-6.535, 10.856, 7.639], [2.196, 6.556, 7.692], [-2.262, 2.196, 7.649], [-2.127, 6.545, 7.702], [-0.044, 2.182, 9.082], [-4.432, 10.824, 9.253], [0.046, 6.679, 9.282], [-4.284, 6.577, 9.28], [-0.018, 10.884, 9.3], [-4.389, 15.287, 9.329], [0.74, 4.363, 10.347], [-5.484, 13.033, 10.41], [3.568, 8.879, 10.655], [-4.032, 4.36, 10.743], [0.842, 8.851, 10.856], [-4.365, 8.708, 10.958], [-1.577, 13.368, 12.861], [-2.189, 6.883, 12.876], [-0.065, 3.745, 12.898], [-5.431, 11.674, 12.934], [-7.724, 9.168, 12.931], [-5.443, 14.911, 12.941], [-2.918, 4.032, 12.97], [2.461, 9.941, 13.018], [-3.17, 9.746, 13.037], [-0.432, 10.344, 13.06], [-5.336, 7.58, 13.086], [0.638, 7.683, 13.119], [-7.428, 11.113, 14.948], [-0.07, 12.16, 15.056], [-3.602, 8.014, 15.093], [-1.582, 2.925, 15.136], [0.986, 9.557, 15.171], [-3.863, 15.246, 15.176], [-2.892, 12.641, 15.18], [-5.658, 13.208, 15.185], [-0.845, 7.54, 15.222], [3.799, 9.076, 15.214], [-5.442, 6.003, 15.226], [2.029, 7.027, 15.23], [-4.615, 10.558, 15.234], [-2.618, 5.487, 15.231], [-1.834, 10.105, 15.251], [0.239, 5.029, 15.246], [-6.437, 8.562, 15.277], [-0.019, 3.386, 17.255], [-4.133, 13.653, 17.29], [-5.956, 11.596, 17.29], [-1.325, 13.127, 17.294], [-7.74, 9.581, 17.307], [-2.874, 3.886, 17.31], [3.572, 7.495, 17.33], [2.525, 10.073, 17.326], [-3.876, 6.468, 17.334], [-1.074, 5.944, 17.338], [-0.288, 10.586, 17.338], [-2.107, 8.52, 17.35], [-3.121, 11.091, 17.356], [1.773, 5.437, 17.352], [-6.707, 6.978, 17.364], [0.728, 8.015, 17.377], [-4.882, 9.014, 17.38], [-1.822, 10.078, 19.572], [-2.853, 12.657, 19.576], [-3.886, 15.204, 19.605], [-5.661, 13.151, 19.57], [2.023, 7.004, 19.592], [0.995, 9.574, 19.581], [-0.035, 12.138, 19.588], [-5.412, 5.977, 19.562], [-6.459, 8.554, 19.577], [3.814, 9.058, 19.567], [-1.562, 2.912, 19.561], [-2.605, 5.459, 19.583], [-3.621, 8.022, 19.615], [-4.661, 10.6, 19.574], [-7.473, 11.114, 19.578], [0.223, 4.943, 19.566], [-0.808, 7.511, 19.586], [-2.084, 8.512, 21.775], [-3.11, 11.09, 21.761], [-4.14, 13.643, 21.799], [-5.949, 11.604, 21.774], [1.757, 5.437, 21.774], [0.734, 8.005, 21.768], [-0.285, 10.576, 21.773], [-1.318, 13.149, 21.775], [-6.686, 6.975, 21.769], [3.558, 7.497, 21.789], [2.533, 10.066, 21.763], [-2.846, 3.899, 21.794], [-3.894, 6.459, 21.79], [-4.91, 9.028, 21.784], [-7.725, 9.556, 21.79], [-0.034, 3.394, 21.783], [-1.057, 5.948, 21.789]]}, "structure_relaxed_in_r2scan": {"lattice_angstrom": [[4.358, 8.716, 0.0], [-8.716, 8.716, 0.0], [4.287, -1.625, 40.069]], "species": ["Re", "Re", "Re", "Re", "Re", "Re", "Re", "Re", "Re", "Re", "Re", "Re", "Re", "Re", "Re", "Re", "Re", "Re", "Re", "Re", "Re", "Re", "Re", "Re", "Re", "Re", "Re", "Re", "Re", "Re", "Re", "Re", "Re", "Re", "Al", "Al", "Al", "Al", "Ga", "Al", "Ga", "Al", "Sb", "Sb", "Sb", "Sb", "Sb", "Sb", "Sb", "Sb", "Sb", "Sb", "Sb", "Ga", "Ga", "Ga", "Ga", "Ga", "Ga", "Sb", "Sb", "Sb", "Sb", "Sb", "Sb", "Al", "Al", "Al", "Al", "Al", "Al", "Sb", "Sb", "Sb", "Sb", "Sb", "Sb", "Ga", "Ga", "Ga", "Ga", "Ga", "Ga", "Sb", "Sb", "Sb", "Sb", "Sb", "Sb", "Al", "Al", "Al", "Al", "Al", "Al", "Sb", "Sb", "Sb", "Sb", "Sb", "Sb", "Ga", "Ga", "Ga", "Ga", "Ga", "Ga", "Sb", "Sb", "Sb", "Sb", "Sb", "Sb", "Al", "Al", "Al", "Al", "Al", "Al", "Sb", "Sb", "Sb", "Sb", "Sb", "Sb", "Ga", "Ga", "Ga", "Ga", "Ga", "Ga", "Sb", "Sb", "Sb", "Sb", "Sb", "Sb", "Al", "Al", "Al", "Al", "Al", "Al", "Re", "Re", "Re", "Re", "Re", "Re", "Re", "Re", "Re", "Re", "Re", "Re", "Re", "Re", "Re", "Re", "Re", "Re", "Re", "Re", "Re", "Re", "Re", "Re", "Re", "Re", "Re", "Re", "Re", "Re", "Re", "Re", "Re", "Re", "Re", "Re", "Re", "Re", "Re", "Re", "Re", "Re", "Re", "Re", "Re", "Re", "Re", "Re", "Re", "Re", "Re", "Re", "Re", "Re", "Re", "Re", "Re", "Re", "Re", "Re", "Re", "Re", "Re", "Re", "Re", "Re", "Re", "Re"], "cartesian_positions_angstrom": [[-0.227, 3.606, -16.029], [-6.093, 11.82, -16.035], [-4.298, 13.881, -16.015], [0.57, 8.21, -16.005], [-0.479, 10.775, -16.005], [2.334, 10.266, -16.024], [-3.269, 11.277, -16.005], [-2.262, 8.699, -15.985], [1.614, 5.667, -16.012], [-1.23, 6.153, -15.974], [-6.876, 7.201, -15.991], [-7.862, 9.75, -15.994], [-5.073, 9.237, -15.991], [-4.048, 6.658, -15.985], [-1.465, 13.326, -15.957], [-3.038, 4.113, -15.953], [3.386, 7.714, -15.921], [-0.466, 1.973, -13.961], [1.349, 4.02, -13.963], [-0.725, 9.203, -13.928], [-2.783, 14.32, -13.924], [-4.577, 12.271, -13.944], [0.357, 6.627, -13.918], [1.066, 11.266, -13.908], [-5.338, 7.674, -13.922], [-6.33, 10.229, -13.873], [-3.509, 9.683, -13.883], [-1.773, 11.764, -13.868], [-1.424, 4.548, -13.844], [-2.483, 7.12, -13.838], [-3.735, 16.897, -13.808], [2.067, 8.709, -13.806], [-4.333, 5.108, -13.765], [3.135, 6.071, -13.807], [-3.703, 11.152, -11.759], [-0.861, 6.131, -11.754], [0.078, 3.203, -11.774], [0.519, 9.935, -11.754], [3.525, 9.386, -11.752], [-3.93, 15.29, -11.729], [-4.259, 6.797, -11.677], [1.818, 7.06, -11.712], [-2.134, 8.765, -11.585], [-5.958, 12.934, -11.601], [-1.802, 13.318, -11.529], [-6.39, 8.798, -11.547], [-2.906, 3.945, -11.541], [-0.759, 6.495, -9.08], [-0.712, 2.195, -9.304], [-0.507, 10.819, -9.173], [-4.999, 15.356, -9.287], [-3.722, 6.523, -9.059], [-3.565, 10.951, -9.08], [-4.35, 4.297, -7.68], [-4.316, 8.751, -7.688], [-4.363, 13.173, -7.755], [-0.001, 0.048, -7.801], [-0.04, 4.298, -7.714], [-0.035, 8.712, -7.652], [-2.179, 13.075, -6.152], [-6.537, 8.716, -6.152], [2.179, 4.358, -6.152], [2.179, 8.716, -6.152], [-2.179, 4.358, -6.152], [-2.179, 8.716, -6.152], [-2.179, 10.896, -4.608], [-6.537, 6.537, -4.608], [-6.537, 10.896, -4.608], [2.179, 6.537, -4.608], [-2.179, 2.179, -4.608], [-2.179, 6.537, -4.608], [0.0, 10.896, -3.064], [-4.358, 6.537, -3.064], [-4.358, 10.896, -3.064], [-4.358, 15.254, -3.064], [0.0, 2.179, -3.064], [0.0, 6.537, -3.064], [-4.358, 4.358, -1.532], [-4.358, 8.716, -1.532], [-4.358, 13.075, -1.532], [0.0, 0.0, -1.532], [0.0, 4.358, -1.532], [0.0, 8.716, -1.532], [-2.179, 13.075, 0.0], [-6.537, 8.716, 0.0], [2.179, 4.358, 0.0], [2.179, 8.716, 0.0], [-2.179, 4.358, 0.0], [-2.179, 8.716, 0.0], [-2.179, 10.896, 1.544], [-6.537, 6.537, 1.544], [-6.537, 10.896, 1.544], [2.179, 6.537, 1.544], [-2.179, 2.179, 1.544], [-2.179, 6.537, 1.544], [0.0, 10.896, 3.088], [-4.358, 6.537, 3.088], [-4.358, 10.896, 3.088], [-4.358, 15.254, 3.088], [0.0, 2.179, 3.088], [0.0, 6.537, 3.088], [-4.358, 4.358, 4.62], [-4.358, 8.716, 4.62], [-4.358, 13.075, 4.62], [0.0, 0.0, 4.62], [0.0, 4.358, 4.62], [0.0, 8.716, 4.62], [-2.179, 13.075, 6.152], [-6.537, 8.716, 6.152], [2.179, 4.358, 6.152], [2.179, 8.716, 6.152], [-2.179, 4.358, 6.152], [-2.179, 8.716, 6.152], [-2.181, 10.883, 7.728], [-6.556, 6.542, 7.739], [-6.494, 10.855, 7.662], [2.162, 6.546, 7.67], [-2.211, 2.194, 7.662], [-2.169, 6.55, 7.696], [-0.0, 2.126, 9.115], [-4.368, 10.87, 9.291], [0.009, 6.639, 9.257], [-4.326, 6.55, 9.268], [0.026, 10.89, 9.299], [-4.431, 15.286, 9.285], [0.737, 4.336, 10.34], [-5.491, 13.065, 10.451], [3.488, 8.82, 10.627], [-3.943, 4.367, 10.773], [0.749, 8.78, 10.821], [-4.449, 8.701, 10.894], [-1.608, 13.338, 12.867], [-2.17, 6.971, 12.944], [-0.049, 3.615, 12.897], [-5.619, 11.519, 12.958], [-7.978, 8.442, 12.946], [-5.613, 14.771, 12.947], [-2.926, 4.122, 13.045], [2.568, 9.977, 13.115], [-3.23, 9.732, 13.124], [-0.438, 10.426, 13.113], [-5.217, 7.617, 13.13], [0.658, 7.856, 13.161], [-7.466, 11.144, 15.131], [-0.063, 12.197, 15.14], [-3.604, 8.04, 15.184], [-1.567, 2.97, 15.234], [0.999, 9.607, 15.227], [-3.912, 15.272, 15.201], [-2.874, 12.678, 15.241], [-5.665, 13.207, 15.21], [-0.825, 7.559, 15.282], [3.831, 9.112, 15.284], [-5.433, 6.008, 15.247], [2.008, 7.036, 15.271], [-4.608, 10.611, 15.266], [-2.596, 5.516, 15.287], [-1.832, 10.129, 15.293], [0.229, 5.016, 15.252], [-6.448, 8.594, 15.28], [-0.021, 3.418, 17.299], [-4.145, 13.662, 17.323], [-5.957, 11.617, 17.307], [-1.328, 13.142, 17.313], [-7.725, 9.575, 17.358], [-2.872, 3.902, 17.334], [3.578, 7.508, 17.338], [2.54, 10.077, 17.373], [-3.887, 6.481, 17.355], [-1.058, 5.96, 17.38], [-0.294, 10.605, 17.351], [-2.098, 8.53, 17.354], [-3.13, 11.096, 17.395], [1.775, 5.46, 17.374], [-6.708, 6.993, 17.344], [0.735, 8.04, 17.365], [-4.889, 9.03, 17.37], [-1.814, 10.16, 19.629], [-2.85, 12.734, 19.631], [-3.876, 15.282, 19.658], [-5.664, 13.226, 19.629], [2.031, 7.081, 19.639], [1.003, 9.653, 19.639], [-0.033, 12.218, 19.659], [-5.416, 6.059, 19.627], [-6.436, 8.619, 19.644], [3.813, 9.134, 19.631], [-1.556, 2.994, 19.621], [-2.596, 5.553, 19.647], [-3.616, 8.11, 19.672], [-4.656, 10.674, 19.637], [-7.466, 11.183, 19.646], [0.234, 5.038, 19.646], [-0.791, 7.603, 19.642], [-2.072, 8.55, 21.784], [-3.11, 11.115, 21.759], [-4.136, 13.673, 21.795], [-5.934, 11.633, 21.786], [1.777, 5.481, 21.776], [0.75, 8.041, 21.776], [-0.277, 10.601, 21.782], [-1.312, 13.172, 21.778], [-6.684, 7.008, 21.78], [3.573, 7.537, 21.8], [2.54, 10.099, 21.772], [-2.834, 3.935, 21.786], [-3.887, 6.491, 21.784], [-4.893, 9.058, 21.8], [-7.714, 9.586, 21.793], [-0.026, 3.43, 21.779], [-1.043, 5.985, 21.792]]}}, {"contact_face": "(0001)", "contact_strains_percent": [-0.1, -3.8], "area_angstrom2": 95.0, "formula": "Al25Ga21Re105Sb45", "electron_barrier_eV": 0.57, "hole_barrier_eV": 0.28, "interface_energy_J_per_m2": 1.41, "rough_electron_barriers_at_the_semiconductors_upper_and_lower_faces_from_the_field_in_its_middle_eV": [0.85, 0.29], "k_mesh": [4, 4, 1], "largest_force_eV_per_angstrom": 0.069, "relaxation_settled": true, "thickest_mixed_layer_angstrom": 0.0, "contact_atoms": 105, "contact_atoms_over_3.6_angstrom_from_the_semiconductors": 75, "structure_from_the_learned_potential": {"lattice_angstrom": [[4.358, 8.716, 0.0], [-8.716, 4.358, 0.0], [1.648, 1.92, 42.629]], "species": ["Re", "Re", "Re", "Re", "Re", "Re", "Re", "Re", "Re", "Re", "Re", "Re", "Re", "Re", "Re", "Re", "Re", "Re", "Re", "Re", "Re", "Re", "Re", "Re", "Re", "Re", "Re", "Re", "Re", "Re", "Al", "Al", "Al", "Al", "Al", "Al", "Sb", "Sb", "Sb", "Sb", "Sb", "Sb", "Sb", "Sb", "Sb", "Sb", "Ga", "Ga", "Ga", "Ga", "Ga", "Sb", "Sb", "Sb", "Sb", "Sb", "Al", "Al", "Al", "Al", "Al", "Sb", "Sb", "Sb", "Sb", "Sb", "Ga", "Ga", "Ga", "Ga", "Ga", "Sb", "Sb", "Sb", "Sb", "Sb", "Al", "Al", "Al", "Al", "Al", "Sb", "Sb", "Sb", "Sb", "Sb", "Ga", "Ga", "Ga", "Ga", "Ga", "Sb", "Sb", "Sb", "Sb", "Sb", "Al", "Al", "Al", "Al", "Al", "Sb", "Sb", "Sb", "Sb", "Sb", "Ga", "Ga", "Ga", "Ga", "Ga", "Sb", "Sb", "Sb", "Sb", "Sb", "Al", "Al", "Ga", "Al", "Al", "Re", "Re", "Re", "Re", "Re", "Re", "Re", "Re", "Re", "Re", "Re", "Re", "Re", "Re", "Re", "Re", "Re", "Re", "Re", "Re", "Re", "Re", "Re", "Re", "Re", "Re", "Re", "Re", "Re", "Re", "Re", "Re", "Re", "Re", "Re", "Re", "Re", "Re", "Re", "Re", "Re", "Re", "Re", "Re", "Re", "Re", "Re", "Re", "Re", "Re", "Re", "Re", "Re", "Re", "Re", "Re", "Re", "Re", "Re", "Re", "Re", "Re", "Re", "Re", "Re", "Re", "Re", "Re", "Re", "Re", "Re", "Re", "Re", "Re", "Re"], "cartesian_positions_angstrom": [[-4.571, 10.711, -16.192], [-1.683, 1.965, -16.192], [-8.347, 4.602, -16.192], [-1.08, 4.598, -16.168], [-3.129, 6.327, -16.154], [-2.524, 8.96, -16.159], [-5.16, 8.084, -16.145], [-0.5, 7.23, -16.149], [-1.964, 11.588, -16.134], [-3.718, 3.743, -16.132], [2.1, 8.093, -16.129], [0.953, 2.866, -16.113], [0.077, 9.826, -16.115], [1.52, 5.468, -16.102], [-5.737, 5.475, -16.078], [-2.157, 3.442, -14.052], [-3.593, 7.796, -14.027], [-3.043, 10.41, -14.011], [-1.564, 6.058, -14.013], [-5.619, 9.56, -14.004], [-4.803, 2.618, -13.992], [-0.125, 1.709, -13.983], [3.62, 7.814, -13.98], [1.069, 6.943, -13.945], [0.449, 4.32, -13.92], [-6.855, 4.333, -13.894], [-6.22, 6.991, -13.889], [-0.995, 8.677, -13.846], [1.62, 9.591, -13.829], [-4.162, 5.195, -13.805], [-3.762, 11.626, -11.833], [-0.429, 6.938, -11.816], [-1.49, 2.095, -11.796], [-7.482, 6.054, -11.772], [0.046, 10.019, -11.74], [-4.641, 6.88, -11.745], [-2.717, 8.949, -11.68], [-2.261, 4.763, -11.675], [-5.389, 4.009, -11.594], [1.97, 4.496, -11.589], [2.203, 7.941, -11.529], [-0.075, 2.107, -9.393], [-3.573, 10.972, -9.158], [-3.817, 6.558, -9.142], [-0.496, 10.749, -9.095], [-0.767, 6.568, -9.15], [-4.349, 4.339, -7.707], [-4.322, 8.751, -7.718], [0.019, 0.021, -7.737], [-0.032, 4.315, -7.804], [-0.032, 8.617, -7.629], [-6.537, 4.358, -6.152], [2.179, 4.358, -6.152], [2.179, 8.716, -6.152], [-2.179, 4.358, -6.152], [-2.179, 8.716, -6.152], [-2.179, 10.896, -4.608], [-6.537, 6.537, -4.608], [2.179, 6.537, -4.608], [-2.179, 2.179, -4.608], [-2.179, 6.537, -4.608], [-4.358, 2.179, -3.064], [-4.358, 6.537, -3.064], [-4.358, 10.896, -3.064], [0.0, 2.179, -3.064], [0.0, 6.537, -3.064], [-4.358, 4.358, -1.532], [-4.358, 8.716, -1.532], [0.0, 0.0, -1.532], [0.0, 4.358, -1.532], [0.0, 8.716, -1.532], [-6.537, 4.358, 0.0], [2.179, 4.358, 0.0], [2.179, 8.716, 0.0], [-2.179, 4.358, 0.0], [-2.179, 8.716, 0.0], [-2.179, 10.896, 1.544], [-6.537, 6.537, 1.544], [2.179, 6.537, 1.544], [-2.179, 2.179, 1.544], [-2.179, 6.537, 1.544], [-4.358, 2.179, 3.088], [-4.358, 6.537, 3.088], [-4.358, 10.896, 3.088], [0.0, 2.179, 3.088], [0.0, 6.537, 3.088], [-4.358, 4.358, 4.62], [-4.358, 8.716, 4.62], [0.0, 0.0, 4.62], [0.0, 4.358, 4.62], [0.0, 8.716, 4.62], [-6.537, 4.358, 6.152], [2.179, 4.358, 6.152], [2.179, 8.716, 6.152], [-2.179, 4.358, 6.152], [-2.179, 8.716, 6.152], [-2.183, 10.863, 7.667], [-6.482, 6.538, 7.682], [2.132, 6.569, 7.67], [-2.1, 2.187, 7.715], [-2.233, 6.528, 7.752], [-4.393, 10.936, 9.159], [-4.34, 2.212, 9.172], [0.11, 2.17, 9.264], [-0.011, 6.492, 9.278], [-4.404, 6.478, 9.376], [-5.2, 8.791, 10.511], [-7.832, 4.313, 10.593], [-0.166, 8.752, 10.665], [-5.291, 4.236, 10.689], [0.799, 4.341, 10.728], [-2.116, 1.896, 12.809], [1.54, 7.442, 12.868], [-3.457, 10.034, 12.92], [-2.189, 5.909, 12.926], [-6.62, 6.244, 12.927], [-6.21, 9.146, 12.988], [-4.245, 12.844, 12.998], [-4.396, 4.019, 13.021], [-0.211, 3.94, 13.034], [-0.703, 9.336, 13.04], [2.693, 8.862, 15.018], [-3.725, 1.956, 15.079], [1.496, 3.631, 15.117], [0.081, 7.98, 15.189], [-4.588, 8.863, 15.201], [-0.542, 5.397, 15.22], [-5.125, 6.247, 15.235], [-3.114, 4.544, 15.246], [-1.966, 9.741, 15.262], [-3.982, 11.475, 15.264], [-7.769, 5.361, 15.26], [-2.561, 7.193, 15.269], [-1.105, 2.742, 15.3], [2.104, 6.243, 15.312], [-5.76, 3.626, 15.335], [1.148, 9.153, 17.292], [-6.707, 6.524, 17.383], [-2.654, 3.031, 17.402], [-0.62, 1.28, 17.401], [0.549, 6.532, 17.408], [-2.052, 5.657, 17.416], [-3.52, 10.006, 17.421], [-4.665, 4.792, 17.427], [3.161, 7.409, 17.421], [-6.134, 9.117, 17.436], [-0.012, 3.913, 17.438], [-4.093, 7.397, 17.453], [-0.879, 10.878, 17.454], [-1.462, 8.271, 17.461], [-7.294, 3.906, 17.466], [-7.78, 5.38, 19.693], [-4.007, 11.472, 19.7], [-4.578, 8.862, 19.709], [-5.168, 6.244, 19.698], [-1.094, 2.76, 19.666], [2.674, 8.862, 19.693], [2.102, 6.241, 19.675], [1.523, 3.624, 19.713], [-3.123, 4.5, 19.7], [-3.699, 1.877, 19.692], [0.086, 8.001, 19.683], [-0.508, 5.378, 19.704], [-5.737, 3.629, 19.704], [-1.971, 9.735, 19.707], [-2.543, 7.116, 19.698], [-6.703, 6.519, 21.964], [-7.288, 3.906, 21.949], [-3.508, 10.006, 21.972], [-4.091, 7.394, 21.944], [-0.026, 3.903, 21.949], [-0.608, 1.29, 21.936], [3.17, 7.394, 21.942], [-6.124, 9.138, 21.95], [-2.058, 5.649, 21.959], [-2.638, 3.037, 21.942], [1.142, 9.135, 21.967], [0.56, 6.522, 21.95], [-4.667, 4.781, 21.955], [-0.891, 10.879, 21.947], [-1.47, 8.263, 21.947], [-7.782, 5.379, 24.202], [-4.001, 11.47, 24.206], [-4.578, 8.848, 24.218], [-5.15, 6.248, 24.213], [-1.098, 2.751, 24.194], [2.691, 8.853, 24.214], [2.113, 6.241, 24.201], [1.525, 3.638, 24.206], [-3.121, 4.496, 24.225], [-3.701, 1.889, 24.197], [0.072, 7.991, 24.209], [-0.518, 5.375, 24.21], [-5.736, 3.633, 24.197], [-1.958, 9.733, 24.214], [-2.551, 7.118, 24.199]]}, "structure_relaxed_in_r2scan": {"lattice_angstrom": [[4.358, 8.716, 0.0], [-8.716, 4.358, 0.0], [1.635, 1.91, 42.698]], "species": ["Re", "Re", "Re", "Re", "Re", "Re", "Re", "Re", "Re", "Re", "Re", "Re", "Re", "Re", "Re", "Re", "Re", "Re", "Re", "Re", "Re", "Re", "Re", "Re", "Re", "Re", "Re", "Re", "Re", "Re", "Al", "Al", "Al", "Al", "Al", "Al", "Sb", "Sb", "Sb", "Sb", "Sb", "Sb", "Sb", "Sb", "Sb", "Sb", "Ga", "Ga", "Ga", "Ga", "Ga", "Sb", "Sb", "Sb", "Sb", "Sb", "Al", "Al", "Al", "Al", "Al", "Sb", "Sb", "Sb", "Sb", "Sb", "Ga", "Ga", "Ga", "Ga", "Ga", "Sb", "Sb", "Sb", "Sb", "Sb", "Al", "Al", "Al", "Al", "Al", "Sb", "Sb", "Sb", "Sb", "Sb", "Ga", "Ga", "Ga", "Ga", "Ga", "Sb", "Sb", "Sb", "Sb", "Sb", "Al", "Al", "Al", "Al", "Al", "Sb", "Sb", "Sb", "Sb", "Sb", "Ga", "Ga", "Ga", "Ga", "Ga", "Sb", "Sb", "Sb", "Sb", "Sb", "Al", "Al", "Ga", "Al", "Al", "Re", "Re", "Re", "Re", "Re", "Re", "Re", "Re", "Re", "Re", "Re", "Re", "Re", "Re", "Re", "Re", "Re", "Re", "Re", "Re", "Re", "Re", "Re", "Re", "Re", "Re", "Re", "Re", "Re", "Re", "Re", "Re", "Re", "Re", "Re", "Re", "Re", "Re", "Re", "Re", "Re", "Re", "Re", "Re", "Re", "Re", "Re", "Re", "Re", "Re", "Re", "Re", "Re", "Re", "Re", "Re", "Re", "Re", "Re", "Re", "Re", "Re", "Re", "Re", "Re", "Re", "Re", "Re", "Re", "Re", "Re", "Re", "Re", "Re", "Re"], "cartesian_positions_angstrom": [[-4.575, 10.713, -16.195], [-1.689, 1.969, -16.195], [-8.354, 4.612, -16.207], [-1.094, 4.593, -16.187], [-3.144, 6.334, -16.166], [-2.533, 8.958, -16.159], [-5.166, 8.092, -16.195], [-0.517, 7.218, -16.202], [-1.974, 11.585, -16.195], [-3.723, 3.748, -16.174], [2.1, 8.089, -16.158], [0.933, 2.86, -16.153], [0.07, 9.834, -16.143], [1.518, 5.47, -16.132], [-5.745, 5.472, -16.086], [-2.15, 3.446, -14.088], [-3.616, 7.804, -14.056], [-3.053, 10.403, -14.05], [-1.569, 6.047, -14.069], [-5.631, 9.55, -14.035], [-4.803, 2.609, -14.054], [-0.139, 1.714, -14.024], [3.617, 7.813, -14.026], [1.05, 6.946, -14.022], [0.469, 4.326, -13.97], [-6.865, 4.317, -13.983], [-6.236, 6.977, -13.996], [-1.002, 8.671, -13.979], [1.604, 9.568, -13.955], [-4.178, 5.189, -13.881], [-3.774, 11.589, -11.852], [-0.431, 6.888, -11.836], [-1.507, 2.088, -11.83], [-7.522, 6.097, -11.81], [0.017, 10.029, -11.796], [-4.651, 6.869, -11.783], [-2.658, 8.916, -11.71], [-2.337, 4.779, -11.723], [-5.435, 4.044, -11.658], [1.97, 4.498, -11.608], [2.196, 7.952, -11.57], [-0.128, 2.092, -9.41], [-3.572, 10.982, -9.159], [-3.798, 6.544, -9.157], [-0.525, 10.754, -9.112], [-0.752, 6.565, -9.138], [-4.35, 4.327, -7.702], [-4.313, 8.742, -7.718], [0.016, 0.02, -7.722], [-0.036, 4.294, -7.798], [-0.029, 8.633, -7.624], [-6.537, 4.358, -6.152], [2.179, 4.358, -6.152], [2.179, 8.716, -6.152], [-2.179, 4.358, -6.152], [-2.179, 8.716, -6.152], [-2.179, 10.896, -4.608], [-6.537, 6.537, -4.608], [2.179, 6.537, -4.608], [-2.179, 2.179, -4.608], [-2.179, 6.537, -4.608], [-4.358, 2.179, -3.064], [-4.358, 6.537, -3.064], [-4.358, 10.896, -3.064], [0.0, 2.179, -3.064], [0.0, 6.537, -3.064], [-4.358, 4.358, -1.532], [-4.358, 8.716, -1.532], [0.0, 0.0, -1.532], [0.0, 4.358, -1.532], [0.0, 8.716, -1.532], [-6.537, 4.358, 0.0], [2.179, 4.358, 0.0], [2.179, 8.716, 0.0], [-2.179, 4.358, 0.0], [-2.179, 8.716, 0.0], [-2.179, 10.896, 1.544], [-6.537, 6.537, 1.544], [2.179, 6.537, 1.544], [-2.179, 2.179, 1.544], [-2.179, 6.537, 1.544], [-4.358, 2.179, 3.088], [-4.358, 6.537, 3.088], [-4.358, 10.896, 3.088], [0.0, 2.179, 3.088], [0.0, 6.537, 3.088], [-4.358, 4.358, 4.62], [-4.358, 8.716, 4.62], [0.0, 0.0, 4.62], [0.0, 4.358, 4.62], [0.0, 8.716, 4.62], [-6.537, 4.358, 6.152], [2.179, 4.358, 6.152], [2.179, 8.716, 6.152], [-2.179, 4.358, 6.152], [-2.179, 8.716, 6.152], [-2.176, 10.864, 7.661], [-6.46, 6.544, 7.694], [2.138, 6.569, 7.662], [-2.099, 2.194, 7.718], [-2.239, 6.523, 7.756], [-4.391, 10.931, 9.144], [-4.343, 2.24, 9.173], [0.12, 2.184, 9.26], [-0.002, 6.533, 9.273], [-4.39, 6.475, 9.413], [-5.162, 8.8, 10.548], [-7.937, 4.312, 10.621], [-0.281, 8.794, 10.654], [-5.378, 4.226, 10.691], [0.705, 4.38, 10.753], [-2.11, 1.873, 12.827], [1.53, 7.381, 12.9], [-3.51, 9.977, 12.911], [-2.186, 5.874, 12.924], [-6.575, 6.221, 12.964], [-6.231, 9.079, 13.017], [-4.294, 12.823, 13.022], [-4.346, 3.982, 13.002], [-0.178, 3.92, 13.082], [-0.711, 9.275, 13.059], [2.663, 8.838, 15.093], [-3.748, 1.916, 15.099], [1.472, 3.607, 15.21], [0.054, 7.956, 15.239], [-4.603, 8.822, 15.254], [-0.569, 5.366, 15.28], [-5.135, 6.235, 15.266], [-3.136, 4.502, 15.276], [-1.998, 9.706, 15.268], [-4.007, 11.448, 15.291], [-7.782, 5.325, 15.274], [-2.594, 7.142, 15.283], [-1.112, 2.722, 15.318], [2.068, 6.207, 15.331], [-5.763, 3.609, 15.317], [1.125, 9.137, 17.295], [-6.737, 6.51, 17.394], [-2.676, 3.014, 17.433], [-0.636, 1.256, 17.402], [0.543, 6.517, 17.442], [-2.079, 5.639, 17.395], [-3.54, 9.985, 17.402], [-4.698, 4.763, 17.404], [3.138, 7.39, 17.426], [-6.145, 9.101, 17.431], [-0.045, 3.889, 17.451], [-4.111, 7.373, 17.519], [-0.899, 10.855, 17.412], [-1.48, 8.267, 17.458], [-7.309, 3.888, 17.465], [-7.8, 5.366, 19.726], [-4.022, 11.452, 19.729], [-4.596, 8.853, 19.734], [-5.187, 6.217, 19.728], [-1.113, 2.741, 19.713], [2.658, 8.846, 19.742], [2.084, 6.222, 19.721], [1.516, 3.612, 19.749], [-3.138, 4.486, 19.731], [-3.726, 1.854, 19.738], [0.065, 7.988, 19.719], [-0.531, 5.36, 19.738], [-5.747, 3.613, 19.732], [-1.996, 9.724, 19.728], [-2.552, 7.092, 19.745], [-6.721, 6.504, 21.997], [-7.304, 3.892, 21.954], [-3.523, 9.994, 22.023], [-4.113, 7.38, 21.922], [-0.042, 3.893, 21.95], [-0.622, 1.276, 21.984], [3.156, 7.38, 21.946], [-6.139, 9.128, 22.006], [-2.081, 5.63, 22.013], [-2.657, 3.023, 21.93], [1.12, 9.124, 22.024], [0.543, 6.508, 21.957], [-4.684, 4.766, 22.003], [-0.911, 10.863, 21.958], [-1.488, 8.248, 21.961], [-7.799, 5.359, 24.219], [-4.028, 11.458, 24.207], [-4.596, 8.831, 24.221], [-5.173, 6.237, 24.219], [-1.12, 2.74, 24.199], [2.669, 8.844, 24.225], [2.091, 6.234, 24.213], [1.498, 3.62, 24.208], [-3.141, 4.482, 24.238], [-3.725, 1.884, 24.209], [0.047, 7.968, 24.222], [-0.526, 5.359, 24.22], [-5.764, 3.614, 24.206], [-1.97, 9.721, 24.216], [-2.577, 7.109, 24.196]]}}, {"contact_face": "(10-10)", "contact_strains_percent": [5.3, -2.3], "area_angstrom2": 76.0, "formula": "Al17Ga16Re72Sb37", "electron_barrier_eV": 0.38, "hole_barrier_eV": 0.47, "interface_energy_J_per_m2": 1.4, "k_mesh": [4, 4, 1], "largest_force_eV_per_angstrom": 0.078, "relaxation_settled": true, "thickest_mixed_layer_angstrom": 0.0, "contact_atoms": 72, "contact_atoms_over_3.6_angstrom_from_the_semiconductors": 48, "structure_from_the_learned_potential": {"lattice_angstrom": [[8.716, 0.0, 0.0], [0.0, 8.716, 0.0], [-1.465, 2.256, 40.45]], "species": ["Re", "Re", "Re", "Re", "Re", "Re", "Re", "Re", "Re", "Re", "Re", "Re", "Re", "Re", "Re", "Re", "Re", "Re", "Re", "Re", "Re", "Re", "Re", "Re", "Al", "Sb", "Sb", "Al", "Al", "Sb", "Al", "Sb", "Sb", "Sb", "Sb", "Sb", "Sb", "Ga", "Ga", "Ga", "Ga", "Sb", "Sb", "Sb", "Sb", "Al", "Al", "Al", "Al", "Sb", "Sb", "Sb", "Sb", "Ga", "Ga", "Ga", "Ga", "Sb", "Sb", "Sb", "Sb", "Al", "Al", "Al", "Al", "Sb", "Sb", "Sb", "Sb", "Ga", "Ga", "Ga", "Ga", "Sb", "Sb", "Sb", "Sb", "Al", "Al", "Al", "Al", "Sb", "Sb", "Sb", "Sb", "Ga", "Ga", "Ga", "Ga", "Al", "Sb", "Sb", "Sb", "Sb", "Re", "Re", "Re", "Re", "Re", "Re", "Re", "Re", "Re", "Re", "Re", "Re", "Re", "Re", "Re", "Re", "Re", "Re", "Re", "Re", "Re", "Re", "Re", "Re", "Re", "Re", "Re", "Re", "Re", "Re", "Re", "Re", "Re", "Re", "Re", "Re", "Re", "Re", "Re", "Re", "Re", "Re", "Re", "Re", "Re", "Re", "Re", "Re"], "cartesian_positions_angstrom": [[2.912, 8.633, -16.994], [5.819, 8.624, -16.981], [0.007, 8.628, -16.975], [5.829, 4.274, -16.944], [0.002, 4.273, -16.931], [2.908, 4.268, -16.93], [4.372, 2.093, -16.238], [1.454, 2.107, -16.231], [1.477, 6.436, -16.216], [7.258, 2.101, -16.216], [7.27, 6.438, -16.215], [4.366, 6.443, -16.215], [1.459, 8.628, -14.686], [4.376, 8.623, -14.681], [7.258, 8.636, -14.651], [4.368, 4.265, -14.637], [7.261, 4.278, -14.591], [1.456, 4.278, -14.584], [2.913, 2.108, -13.943], [0.029, 6.496, -13.93], [8.704, 2.069, -13.925], [5.823, 6.492, -13.9], [5.802, 2.075, -13.896], [2.933, 6.464, -13.856], [2.907, 8.698, -12.435], [0.133, 8.645, -12.164], [5.701, 8.632, -12.119], [1.452, 2.774, -11.951], [7.347, 5.758, -11.927], [4.473, 5.35, -11.891], [4.259, 2.652, -11.839], [7.232, 3.091, -11.825], [1.439, 5.462, -11.81], [0.868, 2.226, -9.277], [7.816, 6.478, -9.267], [3.821, 2.22, -9.142], [4.876, 6.553, -9.099], [0.001, -0.001, -7.825], [-0.003, 4.36, -7.773], [4.353, 0.037, -7.676], [4.356, 4.38, -7.655], [6.537, 8.716, -6.152], [6.537, 4.358, -6.152], [2.179, 0.0, -6.152], [2.179, 4.358, -6.152], [6.537, 6.537, -4.608], [6.537, 2.179, -4.608], [2.179, 6.537, -4.608], [2.179, 2.179, -4.608], [8.716, 6.537, -3.064], [0.0, 2.179, -3.064], [4.358, 6.537, -3.064], [4.358, 2.179, -3.064], [0.0, 0.0, -1.532], [0.0, 4.358, -1.532], [4.358, 0.0, -1.532], [4.358, 4.358, -1.532], [6.537, 8.716, 0.0], [6.537, 4.358, 0.0], [2.179, 0.0, 0.0], [2.179, 4.358, 0.0], [6.537, 6.537, 1.544], [6.537, 2.179, 1.544], [2.179, 6.537, 1.544], [2.179, 2.179, 1.544], [8.716, 6.537, 3.088], [0.0, 2.179, 3.088], [4.358, 6.537, 3.088], [4.358, 2.179, 3.088], [0.0, 0.0, 4.62], [0.0, 4.358, 4.62], [4.358, 0.0, 4.62], [4.358, 4.358, 4.62], [6.537, 8.716, 6.152], [6.537, 4.358, 6.152], [2.179, 0.0, 6.152], [2.179, 4.358, 6.152], [6.538, 6.545, 7.689], [6.52, 2.171, 7.694], [2.177, 6.545, 7.688], [2.186, 2.171, 7.693], [4.357, 6.46, 9.195], [4.352, 2.243, 9.224], [-0.006, 1.999, 9.217], [-0.001, 6.749, 9.224], [8.712, 4.363, 10.341], [4.356, 8.699, 10.574], [4.352, 4.366, 10.866], [0.003, 1.622, 11.886], [8.715, 7.035, 11.929], [2.013, 4.36, 12.24], [6.692, 4.359, 12.241], [6.429, 8.68, 12.289], [2.284, 8.677, 12.29], [7.216, 2.172, 13.954], [1.493, 2.171, 13.955], [7.213, 6.513, 13.969], [1.494, 6.513, 13.97], [4.351, 6.513, 14.154], [4.352, 2.162, 14.151], [8.709, 4.342, 14.77], [8.709, 8.696, 14.775], [2.954, 4.335, 14.835], [5.749, 4.335, 14.834], [2.948, 8.702, 14.864], [5.756, 8.701, 14.863], [8.709, 2.165, 16.288], [8.708, 6.52, 16.306], [5.794, 6.52, 16.362], [5.798, 2.162, 16.359], [2.906, 6.52, 16.363], [2.904, 2.163, 16.362], [1.43, 4.342, 17.1], [7.276, 4.342, 17.1], [7.281, 8.7, 17.11], [1.425, 8.7, 17.11], [4.353, 4.341, 17.153], [4.354, 8.7, 17.175], [4.352, 2.17, 18.77], [4.351, 6.518, 18.775], [1.43, 2.166, 18.733], [1.431, 6.522, 18.742], [7.27, 2.166, 18.734], [7.269, 6.522, 18.742], [2.88, 4.345, 19.503], [2.883, 8.701, 19.508], [8.709, 4.346, 19.493], [8.709, 8.701, 19.502], [5.824, 4.346, 19.504], [5.823, 8.701, 19.509], [2.895, 2.166, 21.1], [2.896, 6.525, 21.114], [8.706, 2.168, 21.098], [8.706, 6.524, 21.116], [5.807, 2.165, 21.102], [5.807, 6.526, 21.117], [1.441, 4.353, 21.849], [1.444, 8.696, 21.859], [7.257, 4.349, 21.862], [7.264, 8.702, 21.866], [4.355, 4.348, 21.853], [4.353, 8.701, 21.858]]}, "structure_relaxed_in_r2scan": {"lattice_angstrom": [[8.716, 0.0, 0.0], [0.0, 8.716, 0.0], [-1.466, 2.271, 40.387]], "species": ["Re", "Re", "Re", "Re", "Re", "Re", "Re", "Re", "Re", "Re", "Re", "Re", "Re", "Re", "Re", "Re", "Re", "Re", "Re", "Re", "Re", "Re", "Re", "Re", "Al", "Sb", "Sb", "Al", "Al", "Sb", "Al", "Sb", "Sb", "Sb", "Sb", "Sb", "Sb", "Ga", "Ga", "Ga", "Ga", "Sb", "Sb", "Sb", "Sb", "Al", "Al", "Al", "Al", "Sb", "Sb", "Sb", "Sb", "Ga", "Ga", "Ga", "Ga", "Sb", "Sb", "Sb", "Sb", "Al", "Al", "Al", "Al", "Sb", "Sb", "Sb", "Sb", "Ga", "Ga", "Ga", "Ga", "Sb", "Sb", "Sb", "Sb", "Al", "Al", "Al", "Al", "Sb", "Sb", "Sb", "Sb", "Ga", "Ga", "Ga", "Ga", "Al", "Sb", "Sb", "Sb", "Sb", "Re", "Re", "Re", "Re", "Re", "Re", "Re", "Re", "Re", "Re", "Re", "Re", "Re", "Re", "Re", "Re", "Re", "Re", "Re", "Re", "Re", "Re", "Re", "Re", "Re", "Re", "Re", "Re", "Re", "Re", "Re", "Re", "Re", "Re", "Re", "Re", "Re", "Re", "Re", "Re", "Re", "Re", "Re", "Re", "Re", "Re", "Re", "Re"], "cartesian_positions_angstrom": [[2.914, 8.625, -16.958], [5.815, 8.605, -16.961], [0.03, 8.618, -16.952], [5.824, 4.267, -16.911], [0.01, 4.262, -16.89], [2.914, 4.242, -16.882], [4.383, 2.085, -16.229], [1.449, 2.118, -16.22], [1.479, 6.412, -16.206], [7.26, 2.099, -16.22], [7.272, 6.422, -16.191], [4.377, 6.427, -16.195], [1.468, 8.6, -14.664], [4.387, 8.599, -14.658], [7.269, 8.639, -14.67], [4.353, 4.248, -14.6], [7.256, 4.247, -14.582], [1.452, 4.291, -14.547], [2.912, 2.102, -13.968], [0.033, 6.492, -13.932], [8.71, 2.037, -13.936], [5.824, 6.488, -13.9], [5.809, 2.048, -13.923], [2.939, 6.482, -13.837], [2.907, 8.72, -12.394], [0.129, 8.637, -12.158], [5.732, 8.625, -12.126], [1.448, 2.743, -11.947], [7.346, 5.808, -11.912], [4.482, 5.334, -11.859], [4.281, 2.593, -11.848], [7.241, 3.132, -11.873], [1.43, 5.444, -11.799], [0.884, 2.219, -9.281], [7.825, 6.484, -9.267], [3.831, 2.221, -9.138], [4.884, 6.559, -9.092], [0.002, 0.005, -7.818], [0.001, 4.353, -7.774], [4.351, 0.046, -7.664], [4.357, 4.383, -7.649], [6.537, 8.716, -6.152], [6.537, 4.358, -6.152], [2.179, 0.0, -6.152], [2.179, 4.358, -6.152], [6.537, 6.537, -4.608], [6.537, 2.179, -4.608], [2.179, 6.537, -4.608], [2.179, 2.179, -4.608], [8.716, 6.537, -3.064], [0.0, 2.179, -3.064], [4.358, 6.537, -3.064], [4.358, 2.179, -3.064], [0.0, 0.0, -1.532], [0.0, 4.358, -1.532], [4.358, 0.0, -1.532], [4.358, 4.358, -1.532], [6.537, 8.716, 0.0], [6.537, 4.358, 0.0], [2.179, 0.0, 0.0], [2.179, 4.358, 0.0], [6.537, 6.537, 1.544], [6.537, 2.179, 1.544], [2.179, 6.537, 1.544], [2.179, 2.179, 1.544], [8.716, 6.537, 3.088], [0.0, 2.179, 3.088], [4.358, 6.537, 3.088], [4.358, 2.179, 3.088], [0.0, 0.0, 4.62], [0.0, 4.358, 4.62], [4.358, 0.0, 4.62], [4.358, 4.358, 4.62], [6.537, 8.716, 6.152], [6.537, 4.358, 6.152], [2.179, 0.0, 6.152], [2.179, 4.358, 6.152], [6.539, 6.542, 7.699], [6.533, 2.172, 7.708], [2.176, 6.542, 7.699], [2.183, 2.172, 7.708], [4.358, 6.463, 9.208], [4.358, 2.252, 9.234], [-0.0, 1.975, 9.265], [-0.001, 6.763, 9.252], [8.714, 4.364, 10.333], [4.356, 8.706, 10.579], [4.357, 4.374, 10.908], [-0.001, 1.572, 11.971], [8.714, 7.036, 11.978], [1.987, 4.36, 12.246], [6.726, 4.358, 12.247], [6.44, 8.672, 12.284], [2.272, 8.672, 12.285], [7.202, 2.18, 14.01], [1.514, 2.182, 14.011], [7.207, 6.511, 14.029], [1.505, 6.513, 14.028], [4.355, 6.504, 14.177], [4.358, 2.19, 14.184], [8.713, 4.343, 14.816], [8.714, 8.7, 14.804], [2.945, 4.344, 14.87], [5.766, 4.345, 14.871], [2.944, 8.704, 14.89], [5.77, 8.705, 14.89], [8.715, 2.15, 16.299], [8.712, 6.54, 16.313], [5.809, 6.525, 16.415], [5.813, 2.164, 16.415], [2.903, 6.526, 16.415], [2.897, 2.165, 16.415], [1.432, 4.343, 17.117], [7.279, 4.345, 17.119], [7.282, 8.706, 17.127], [1.43, 8.705, 17.126], [4.354, 4.347, 17.186], [4.356, 8.701, 17.195], [4.356, 2.159, 18.767], [4.355, 6.53, 18.776], [1.435, 2.17, 18.748], [1.44, 6.515, 18.759], [7.274, 2.168, 18.745], [7.272, 6.522, 18.756], [2.887, 4.347, 19.49], [2.875, 8.697, 19.495], [8.711, 4.354, 19.478], [8.717, 8.69, 19.488], [5.826, 4.35, 19.49], [5.834, 8.697, 19.496], [2.899, 2.163, 21.087], [2.894, 6.524, 21.111], [8.712, 2.154, 21.082], [8.712, 6.533, 21.108], [5.812, 2.175, 21.082], [5.811, 6.514, 21.112], [1.44, 4.339, 21.82], [1.445, 8.702, 21.844], [7.266, 4.344, 21.827], [7.265, 8.706, 21.844], [4.354, 4.343, 21.824], [4.359, 8.701, 21.824]]}}], "notes_on_the_results": {"notes": ["in cell 3 the two interfaces together are rich in the semiconductor's anions, as the search could choose among a face's endings and add atoms; a real contact with fewer to draw on could have another barrier", "the search could add or remove atoms at the chemical potentials given, as if from a reservoir, and the interface energy includes what that gained; had the two crystals been their only source, with pure elements left over or the alloy's proportions shifted, the same cells would give 1.41 J/m², or less if those elements reacted in turn", "along (001) this ordered alloy is a stack of pure planes, and the search tried only three of each face's four endings, so which parent compound's layer meets the contact, and a surplus of up to a plane, may come from that limit or from only a slight preference"]}, "run_times": ["structure search with the learned potential PET-MAD, 3 runs (142 to 211 atoms): 785 to 1,542 s each on 16 vCPUs (AMD EPYC).", "r²SCAN relaxation in our DFT code, 2 runs (196 to 211 atoms): 377 to 569 s each on 60 vCPUs (Intel Xeon).", "r²SCAN single point in our DFT code (211 atoms): 1,179 s on 60 vCPUs (Intel Xeon).", "r²SCAN single point in our DFT code, 2 runs (142 to 196 atoms): 146 to 286 s each on 60 vCPUs (AMD EPYC).", "r²SCAN relaxation in our DFT code (142 atoms): 244 s on 16 vCPUs (AMD EPYC)."]}